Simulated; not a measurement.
{"formula": "Bi7O5F11", "space_group": "C2", "property": "band gap", "method": {"name": "HSE06, without phonons or spin–orbit coupling, but for the values that name the coupling", "program": "dft", "known_error": "In our tests on 56 compounds of Tl, Pb or Bi, HSE06 without spin–orbit coupling missed the measured gap by 0.5 eV on average, and was usually too wide."}, "notes": ["The change that spin–orbit coupling makes to the gap is from HSE06 made self-consistent with it.", "In our tests on 16 gaps under 4 eV, HSE06 with the coupling was 0.2 eV narrower than measured on average, and it can be 1 eV narrower in an ionic crystal.", "Coordinates of k are in the reciprocal axes of the conventional cell."], "values": {"band_gap_eV": 5.31, "gap_type": "direct", "valence_top_at": "zone-boundary point k = (1, 0, 0)", "conduction_bottom_at": "zone-boundary point k = (1, 0, 0)", "least_direct_gap_eV": 5.31, "band_gap_with_spin_orbit_eV": 4.7, "gap_type_with_spin_orbit": "indirect", "least_direct_gap_with_spin_orbit_eV": 4.75}, "measured": ["Measured: band gap 4.05 eV (UV-vis diffuse reflectance)."], "structure": {"cell": {"a": 13.547, "b": 5.536, "c": 9.178, "beta": 95.73}, "sites": [["Bi", "2a", 0, 0, 0], ["Bi", "4c", 0.0693, 0.6078, 0.7119], ["Bi", "4c", 0.1251, 0.0232, 0.4206], ["Bi", "4c", 0.193, 0.5953, 0.1392], ["O", "2b", 0, 0.8096, 0.5], ["O", "4c", 0.0573, 0.8233, 0.2257], ["O", "4c", 0.107, 0.7295, 0.9499], ["F", "2b", 0, 0.3037, 0.5], ["F", "4c", 0.0578, 0.3321, 0.2169], ["F", "4c", 0.1418, 0.972, 0.6918], ["F", "4c", 0.179, 0.2434, 0.981], ["F", "4c", 0.1894, 0.6587, 0.4643], ["F", "4c", 0.2439, 0.9671, 0.2419]], "relaxed_in": "r²SCAN", "starting_structure": "a measured one from the Crystallography Open Database"}, "ground_state": {"method": "r²SCAN", "program": "dft", "energy_above_hull_meV_per_atom": 0, "band_gap_eV": 4.53, "band_gap_with_spin_orbit_eV": 3.95, "magnetic_order": "none"}, "notes_on_the_results": {"notes": ["The valence bands are as high at a point near k = (0.69, 0, 0.36), to within 0.01 eV."]}, "run_times": {"this_property": ["HSE06 single point with band energies, 2 runs (23 atoms): 41 s (15 k-points, bands at 4 k-points) and 61 s (24 k-points, bands at 5 k-points) on 16 vCPUs (AMD EPYC).", "HSE06+SOC single point with band energies (23 atoms, 15 k-points, bands at 4 k-points): 2.9 min on 32 vCPUs (AMD EPYC).", "Together these used 2.0 vCPU-hours."]}}